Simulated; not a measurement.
{"formula": "LaRhAs2", "space_group": "R-3m", "property": "electric field gradients and quadrupole couplings", "method": {"name": "r²SCAN", "program": "dft", "known_error": "In our tests on 74 crystals, 83 quadrupole couplings of various elements lay typically 10% from the measured ones, and within 25% four times in five, though small ones can be far off."}, "notes": ["The gradients are for atoms at rest. Vzz is the tensor's principal value of largest size. A coupling is the size of eQVzz/h, for the isotope's tabulated quadrupole moment Q (Stone, IAEA, INDC(NDS)-0833, 2021)."], "caution": "Some of these results are doubtful; see the notes after them.", "values": {"sites": {"La": {"Vzz_1e21_V_per_m2": 5.08, "asymmetry": 0.0, "isotope": "139La", "quadrupole_coupling_size_MHz": 25.3, "highest_NQR_line_MHz": 5.42}, "Rh": {"Vzz_1e21_V_per_m2": -1.35, "asymmetry": 0.0}, "As": {"Vzz_1e21_V_per_m2": 1.41, "asymmetry": 0.0, "Vzz_axis": "along c", "isotope": "75As", "quadrupole_coupling_size_MHz": 10.6, "highest_NQR_line_MHz": 5.31}}}, "structure": {"cell": {"a": 4.075, "c": 17.234}, "sites": [["La", "3a", 0, 0, 0], ["Rh", "3b", 0, 0, 0.5], ["As", "6c", 0, 0, 0.2266]], "relaxed_in": "r²SCAN", "starting_structure": "a calculated one from the Alexandria database"}, "ground_state": {"method": "r²SCAN", "program": "dft", "energy_above_hull_meV_per_atom": 91, "magnetic_order": "none"}, "notes_on_the_results": {"notes": ["By Löwdin's projections, As's p orbital along the axis of Vzz holds 1.17 electrons, and the two across it 1.21 each on average. These counts move charge from anions to cations, so they compare only between sites with like neighbours, and to about 0.03 electron. In our tests an imbalance of under 0.2 electron followed the gradient poorly.", "At La and Rh, a coarser mesh of k-points may change the gradient by up to a quarter, or by 0.04 × 10²¹ V/m² where it is small.", "The remaining notes are on the crystal's structure and ground state.", "Another structure of this formula, one from Alexandria in space group Cmcm, lies 24 meV per atom below the crystal.", "The ground state's bands, in r²SCAN, touch or overlap only slightly, and that functional can close a real gap."]}, "run_times": {"this_property": ["r²SCAN single point with electric field gradients, 2 runs (4 atoms): 16 s (5,324 k-points) and 34 s (12,544 k-points) on 16 vCPUs (Intel Xeon).", "r²SCAN single point (4 atoms, 2,560 k-points): 33 s on 4 vCPUs (Intel Xeon).", "Together these used 16 vCPU-minutes."]}}